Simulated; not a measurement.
{"formula": "SrLaMg10", "space_group": "Pmmm", "property": "orbital make-up of the electronic states", "method": {"name": "r²SCAN, with Löwdin's projections of the states", "program": "our DFT code", "known_error": "In our tests on 61 crystals, our DFT code and VASP agreed within 0.05 eV on a centre and 1 point on a share nine times in ten, but another choice of orbitals often changes a share by 10 to 60% of itself, and typically moves a centre by 0.1 eV, or by 0.3 for an early metal's d and 0.7 for a metal's p."}, "notes": ["Our DFT code projects the states on free atoms' orbitals, made orthogonal by Löwdin's method, and our own script averages over energy, so counts and shares are approximate.", "A shell's centre is the mean energy of the middle 80% of its filled states, over all its element's atoms, and its marks are the means around their 10% and 90% points. Its count includes its share of the bonds, so a formally empty shell has one too.", "Energies are from the Fermi level, and states are counted down to −12 eV, or −17 for La 5d. A shell may have gaps between its marks, so its centre is a mean and needn't be a level. Weight in a distant band can pull a mark far out, and the centre too.", "Densities of states are of both spins, and are converged to about 5%, except beside narrow peaks and in dips. Those at the Fermi level are averaged over about 0.1 eV, so beside a steep edge they take in its tail.", "The empty d shell of Sr is projected on for the shares, and not for the counts.", "The d shells of Sr and La are wide enough to take in part of the neighbours' states, so their weight in the filled states and at the Fermi level can be too high.", "The f shell of La is empty in the free atom, so its count is mixed in from other states, and its weight in the filled states and at the Fermi level depends much on the projection."], "caution": "Some of these results are doubtful; see the notes after them.", "values": {"filled_shells": {"La 5d": {"electrons_per_atom": 3.0, "centre_eV": -1.16, "lower_mark_eV": -3.3, "upper_mark_eV": -0.2}, "La 4f": {"electrons_per_atom": 0.1, "centre_eV": -0.82, "lower_mark_eV": -2.4, "upper_mark_eV": -0.1}}, "states_at_the_fermi_level_per_eV_per_atom": 0.54, "mean_states_per_eV_per_atom_in_ranges_from_the_fermi_level": {"−1.5 to 0 eV": 0.54, "−0.3 to 0 eV": 0.58, "0 to 0.3 eV": 0.47, "0 to 1.5 eV": 0.65}, "shares_at_the_fermi_level_percent": {"La 5d": 24, "Sr 4d": 14, "La 4f": 1, "the rest": 60}, "states_at_the_fermi_level_per_eV_per_atom_of_its_element": {"Sr 4d": 0.91, "La 5d": 1.59, "La 4f": 0.097}}, "structure": {"cell": {"a": 4.981, "b": 6.132, "c": 10.634}, "sites": [["Sr", "1a", 0, 0, 0], ["La", "1g", 0, 0.5, 0.5], ["Mg", "1d", 0.5, 0, 0.5], ["Mg", "1f", 0.5, 0.5, 0], ["Mg", "2q", 0, 0, 0.3356], ["Mg", "2r", 0, 0.5, 0.1703], ["Mg", "4v", 0.5, 0.255, 0.2573]], "relaxed_in": "r²SCAN", "starting_structure": "a calculated one from the Alexandria database"}, "ground_state": {"method": "r²SCAN", "program": "our DFT code", "energy_above_hull_meV_per_atom": 30, "magnetic_order": "none"}, "notes_on_the_results": {"notes": ["Within 1.5 eV of the Fermi level the density of states, per eV and atom and averaged over about 0.1 eV, is highest (2.32) at the upper end of that range. Within 1.5 eV of the Fermi level it is lowest (0.37) at +0.50 eV.", "The rest of the states lies in shells that aren't named, such as most elements' outer s, or in no orbital, as between the atoms. At the Fermi level it is so large that the named shells are a poor description. Most metals' empty p shells aren't projected on, so their neighbours' counts and shares take in part of that weight."]}, "run_times": {"this_property": ["Our DFT code, r²SCAN single point with density of states, 2 runs (12 atoms, 168 k-points, 1,001-point k-mesh for the density of states): 29 to 35 s each on 16 vCPUs (AMD EPYC).", "Of these, the runs added for the analysis of the shells (methods run: r²SCAN) used 9.3 vCPU-minutes.", "Of these, the runs added for the analysis of the Fermi level (methods run: r²SCAN) used 7.7 vCPU-minutes.", "A calculation may also rest on runs that weren't added for it."]}}